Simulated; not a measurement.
{"formula": "Cs3PtO4", "space_group": "I4/mmm", "property": "magnetic ground state among collinear orders", "method": {"name": "r²SCAN", "program": "dft", "known_error": "On insulators without a U in our tests, it told rightly whether a magnet has a net moment or is an antiferromagnet in 124 of 135, missed measured ordered moments by 0.4 μB on average, and gave an order to 9 of 22 that really have none. Its competing phases and elements may have used any of our builds. Put on one zero, their energies agreed within 0.13 meV per atom in nine of ten, but about one magnetic run in fifty ended in another state."}, "notes": ["The moments are spins alone, and a site's is that within a sphere whose radius is about 0.4 of its atom's shortest bond.", "The values with spin–orbit coupling rest on a further run, with no atom moved and the spins started along c. All the others leave it out.", "The magnetic orders were compared without spin–orbit coupling, which is strong on Pt, and can change which is lowest."], "caution": "Some of these results are doubtful; see the notes after them.", "values": {"magnetic_order": "antiferromagnetic", "kind_of_order_is_decided_in_this_method": true, "net_moment_μB_per_formula_unit": 0.0, "site_moments_μB": {"Pt": [0.85, -0.85], "O": [0.39, -0.39]}, "with_spin_orbit": {"sizes_of_spin_moments_μB": {"Pt": 0.81, "O": 0.38}}, "without_it_on_the_same_k_points": {"sizes_of_spin_moments_μB": {"Pt": 0.85, "O": 0.39}}, "list_of_orders": [{"order": "the ground state's order (spins opposed in all of the Pt–Pt pairs at 6.24 Å and none at 6.86 Å)", "energy_meV_per_magnetic_atom": -12.8}, {"order": "spins opposed in half of the Pt–Pt pairs at 6.24 Å and half at 6.86 Å", "energy_meV_per_magnetic_atom": -6.9}, {"order": "spins opposed in half of the Pt–Pt pairs at 6.24 Å and all at 6.86 Å", "energy_meV_per_magnetic_atom": -6.6}, {"order": "parallel spins", "energy_meV_per_magnetic_atom": 0}]}, "structure": {"cell": {"a": 6.858, "c": 7.839}, "sites": [["Cs", "2a", 0, 0, 0], ["Cs", "4d", 0, 0.5, 0.25], ["Pt", "2b", 0, 0, 0.5], ["O", "8h", 0.3055, 0.3055, 0]], "relaxed_in": "r²SCAN", "starting_structure": "a calculated one from the Alexandria database"}, "ground_state": {"method": "r²SCAN", "program": "dft", "energy_above_hull_meV_per_atom": 0}, "notes_on_the_results": {"notes": ["By their coarse meshes of k-points, the list's energies can be several meV off.", "Spins are opposed in all of the Pt–Pt pairs at 6.24 Å and in none at 6.86 Å. The spins form alternating (001) layers, 3.9 Å apart. With its spins parallel, the net moment is 3.00 μB per formula unit, which counts the spin outside the spheres too.", "This is the lowest state found from five collinear starts. The list's distances and energies, per Pt, are from rougher runs with fewer k-points, on the structure relaxed from parallel spins. With the full k-points, and relaxed only where that promised a gain, this state lies 12.8 meV per Pt below parallel spins. Relaxing this order promised next to no gain, so its structure is the one to which the parallel start relaxed. The list leaves out the state without moments, which lies at +756.", "Without a U, the gap in r²SCAN of a compound with moments on an open d shell can be several times too narrow."]}}